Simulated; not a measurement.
{"formula": "KTaV2O8", "space_group": "Pnma", "property": "elastic stiffness", "method": {"name": "r²SCAN, from the stresses under strains of about 1% with the atoms relaxed, at 0 K", "program": "dft", "known_error": "In our tests of r²SCAN on semiconductors and insulators without moments, the bulk modulus was typically 6% from the measured one (167 crystals), and the shear modulus 4%, mostly too high (57)."}, "notes": ["The constants are the independent ones, in Voigt's notation, with x along a and y in the plane of a and b.", "The first three moduli are a polycrystal's, as Hill's means of Reuss's and Voigt's bounds, and they give the sound speeds and the Debye temperature. The hydrostatic bulk modulus is a single crystal's, in the limit of zero pressure. The minimum conductivity is Cahill's estimate of what vibrations alone would carry in the same solid fully disordered, at high temperature, and isn't the crystal's.", "An elastically stable crystal can still have unstable vibrations.", "The values leave out spin–orbit coupling.", "The remaining notes are on the crystal's structure and ground state.", "In a chromate or an alkali metal's vanadate, the gap in r²SCAN can be too wide, as four were by 15 to 23% in our tests."], "caution": "Some of these results are doubtful; see the notes after them.", "structure": {"cell": {"a": 15.111, "b": 5.583, "c": 8.632}, "sites": [["K", "4c", 0.1249, 0.25, 0.0498], ["Ta", "4c", 0.3786, 0.25, 0.1763], ["V", "4c", 0.2122, 0.25, 0.4766], ["V", "4c", 0.4765, 0.25, 0.7867], ["O", "4c", 0.1306, 0.25, 0.3578], ["O", "4c", 0.3109, 0.25, 0.3697], ["O", "4c", 0.3936, 0.25, 0.6698], ["O", "4c", 0.4429, 0.25, 0.9782], ["O", "8d", 0.0432, 0.0014, 0.759], ["O", "8d", 0.2044, 0.5075, 0.5905]], "relaxed_in": "r²SCAN", "starting_structure": "a calculated one from the Materials Project"}, "values": {"bulk_modulus_GPa": 27.1, "shear_modulus_GPa": 18.3, "young_modulus_GPa": 44.8, "poisson_ratio": 0.22, "elastically_stable": true, "elastic_constants_GPa": {"C11": 25.5, "C12": 18.2, "C13": 8.6, "C22": 136, "C23": 14.8, "C33": 54.5, "C44": 5.2, "C55": 25.7, "C66": 28.5}, "density_g_per_cm3": 4.1, "hydrostatic_bulk_modulus_GPa": 20.9, "bulk_modulus_bounds_GPa": [20.9, 33.3], "shear_modulus_bounds_GPa": [13.1, 23.5], "universal_anisotropy_index": 4.6, "bulk_over_shear_modulus": 1.48, "young_moduli_along_x_y_z_GPa": [22.2, 122, 51.0], "linear_compressibilities_along_x_y_z_per_TPa": [33.9, 1.44, 12.6], "longitudinal_sound_speed_km_per_s": 3.54, "transverse_sound_speed_km_per_s": 2.11, "mean_sound_speed_km_per_s": 2.34, "debye_temperature_K": 281, "minimum_lattice_thermal_conductivity_W_per_m_K": 0.71}, "ground_state": {"method": "r²SCAN", "program": "dft", "energy_above_hull_meV_per_atom": 0, "magnetic_order": "none"}, "notes_on_the_results": {"notes": ["The crystal is so anisotropic that its polycrystal's moduli are only a rough guide."]}, "run_times": {"this_property": ["r²SCAN relaxation in a fixed cell for the elastic constants, 7 runs (48 atoms, 24 k-points): from 23 s (2 steps) to 89 s (8 steps) on 16 vCPUs (Intel Xeon), summing to 8.1 min."]}}